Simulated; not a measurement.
{"subject": "A step of wet etching: the Si–O bond of Si(OH)₃–OZr(OH)₃, attacked in water by HF₂⁻, with 3 further water molecules", "context": "The cluster is a free molecule that stands for one site of a silicate of Zr, with no lattice to hold it. A metal starts with at most four neighbours here, fewer than it has in many solids, and so may react far more easily than its film. Its levels include its uptake of water, which is taken to be fast, so they aren't like for like with a nonmetal's. It can take up only the case's own few waters, which it shares with any second metal, so it may still have too few. The etchant is met in buffered and dilute HF. Clusters and etchants are crossed systematically, so this needn't be a workable etch, and one step's rate isn't a film's etch rate.", "cluster_smiles": "[OH][Zr]([OH])([OH])[O:2][Si:1](O)(O)O", "etchant_smiles": "[F-:3].F", "numbered_atoms": "1 is the centre, 2 leaves it, and 3 or an atom like it attacks. Protons on N, O, S and halogens are free to move, so the names are of the starting forms.", "total_charge": -1, "method": {"search": "A learned potential (OrbMol-v2), with a correction for the solvent that we fitted to DFT, searched at random for the complexes, intermediates and saddles, with protons passing directly or by way of the other molecules. It kept only paths on which the named etchant breaks the named bond, though a water may bind the centre too, and which leave the cluster's other bonds whole. So an attack by another of the molecules, on another bond or on a capping group may be faster. It also left out structures with a further bridge to a metal, which can be much lower. Most of that search ran on a quicker network that we taught to copy the potential, which then refined the lowest. A second search tried more of the waters on each metal, and other ways of sharing them and their protons, at the minima and saddles of the likelier paths, and a third did so again at those that then seemed to decide the barrier. DFT converged those that seemed clearly lower, and ωB97M-V chose among them. B3LYP-D4 binds each of a metal's ligands about 10 kJ/mol more weakly than ωB97M-V. That, and its liking for H₃O⁺, were then allowed for in choosing those forms, the paths and the side wells. All structures are closed shells, so no path by way of radicals, or of the solid's own electrons and holes, was searched.", "structures_and_vibrations": "B3LYP-D4 in PySCF, in a C-PCM continuum of water with SMD's radii (but at least 2 Å for metals), then converged the lowest candidates, followed each saddle downhill to both its ends by relaxations in short steps, and gave the vibrations, by differences of its forces. Its basis is def2-SVP on H to F, and def2-TZVP on heavier atoms without the main groups' f functions, with diffuse functions on N, chalcogens and halogens. Every structure, vibration and energy here is from DFT or beyond. ", "energies": "Final energies are single points by PySCF, in the def2-TZVPD basis with density fitting, in SMD's continuum of water at 25 °C, with SMD18's radii for Br and I and at least 2 Å for each metal. Elements past Kr have def2's scalar-relativistic core potentials, and there is no other relativity, no spin–orbit coupling and no counterpoise correction. The second continuum is C-PCM, with 1.2 times the van der Waals radii (1.32 Å for H, and at least 2.4 Å for metals) and no surface tensions. The values in a vacuum are on the same structures. There most ions with two or more negative charges don't bind their last electrons, which only the basis holds in. CCSD(T) is a composite estimate of its basis limit in a vacuum, with ωB97M-V's solvation energy added: Hartree–Fock in quadruple zeta, MP2's correlation extrapolated from triple and quadruple zeta (both by PySCF), and Psi4's DLPNO-CCSD(T) less its local MP2 in triple zeta, with its normal cut-offs, but for a tight one on pairs and looser ones on triples. The bases are jun-cc-pV(n+d)Z for H, B to F and Al to Cl, cc-pwCVnZ for the d block, and aug-cc-pwCVnZ less its highest diffuse shell for the heavier p block, with core potentials from Cu on. The d block's outer cores and the heavier p block's d shells are correlated, and other cores are frozen. On 14 small reactions of ours, the local approximation was 0.014 eV (0.6% of their mean size) from canonical CCSD(T) on average, and at most 0.04 eV (3%), and bound every complex a little too weakly.", "charges_and_bond_orders": "Charges, Wiberg's bond orders (both in intrinsic atomic orbitals) and frontier levels are ωB97M-V's in SMD. Atoms are numbered by their lines in that point's own structure, and angles are in degrees.", "free_energies": "A free energy adds to each method's energy the zero-point and thermal terms of a rigid rotor and harmonic oscillator, with Grimme's free-rotor entropy for soft modes, at 1 mol/L. Each state is the lowest arrangement that was found for it, with no symmetry number or entropy of conformers, so values are for one bond. Changes of conformer and of hydrogen bonds, the moves of protons away from an intermediate's centre or within the reactants' and products' complexes, and a metal's uptake of water are all taken to be fast.", "barriers_and_rates": "The barrier is the largest rise in free energy along the path, from the separate reactants, their complex, or any intermediate that is reached before that rise's top. B3LYP-D4, with estimated thermal terms, judges which minima off the path are so reached. But where such a minimum seemed deep enough to raise the barrier, and its way in lay within about 30 kJ/mol of that top, ωB97M-V at 25 °C settles it for all methods. Every method's barrier is along the path that is lowest by ωB97M-V, which needn't be its own lowest. Rates are Eyring's, with no tunnelling or recrossing. The continuum is that of pure water at 25 °C at every temperature, which is a rough stand-in for a hot or concentrated bath, and its own entropy is counted in the energy. Bringing molecules together costs a gas's entropy here, so a barrier from the separate reactants probably grows too fast with temperature, by roughly 15 kJ/mol in 100 K, and these rates give no reliable activation energy."}, "known_errors": "These calculations missed their check against measurements, in every method. On 31 measured rates of molecules in water, ωB97M-V's barriers are 13 kJ/mol (17%) off on average, which is over a hundredfold in rate. It orders 49 of 53 clearly different pairs of molecules' rates rightly, but its differences are about as far off as the measured ones are large. Against 19 etch rates of Si, Ge and their compounds, each taken as one site's barrier, it's 27 kJ/mol (30%) off, and orders only 16 of 21 clear pairs rightly, so it doesn't predict selectivities. Its 22 activation energies are 30 kJ/mol (51%) too low on average. No molecule tested an oxidation, fluoride's attack on Si, or any bond of Si or Ge but Si–O, and nothing tested HfO₂, ZrO₂, a low-k film or any III–V compound but AlN. For Si–O bonds, ωB97M-V's barriers are 13 kJ/mol (19%) too high on average for four methylsiloxanes with H₃O⁺ and OH⁻, but 30 (30%) too low against six etch rates of silica. In our own tests, three new searches in place of the one, with an earlier and less thorough way of following them up, moved 102 barriers by 4 kJ/mol (6%) on average, 13 of them by over 10, and by at most 26. Converging and vibrating the structures again in a triple-zeta basis on every atom moved 21 smaller cases' barriers by 1.2 kJ/mol (1.4%) on average, and by at most 4. The forces leave out the grid's response. Adding it, on a finer grid, moved 34 structures' free energies by 0.3 kJ/mol on average (0.4% of a typical barrier), and by at most 3.", "separate_reactants": {"about": "The zero of every level is the cluster alone at 1 mol/L, and the etchant together with its waters at 1 mol/L, each in the continuum. Its metal has taken up no more water there, so the other levels include any that it then binds. The etchant's waters are arranged as in a further search, for forms with fewer hydrogen bonds, whose softer vibrations lower the free energy. ", "cluster": {"centre": "Si2", "centre's_charge": 1.95, "centre's_neighbours": [{"atoms": "Si2–O5", "group": "O(Zr), which leaves", "length_ang": 1.606, "bond_order": 0.8, "charge": -0.96, "hydrogen_bonds_accepted": 0}, {"atoms": "Si2–O1", "group": "OH", "length_ang": 1.646, "bond_order": 0.73, "charge": -0.92, "hydrogen_bonds_accepted": 0, "angle_from_the_leaving_atom": 112}, {"atoms": "Si2–O3", "group": "OH", "length_ang": 1.641, "bond_order": 0.73, "charge": -0.93, "hydrogen_bonds_accepted": 0, "angle_from_the_leaving_atom": 114}, {"atoms": "Si2–O4", "group": "OH", "length_ang": 1.641, "bond_order": 0.73, "charge": -0.92, "hydrogen_bonds_accepted": 0, "angle_from_the_leaving_atom": 107}], "highest_filled_eV": -11.077, "lowest_empty_eV": 0.472, "imaginary_modes_counted_as_real_per_cm": ["19i"]}, "etchant_with_its_waters": {"molecules": "HF₂⁻ + 3 H₂O", "highest_filled_eV": -11.33, "imaginary_modes_counted_as_real_per_cm": ["52i"]}}, "mechanism": "associative: the centre takes a new group, and the bond breaks afterwards", "lowest_path_found": [{"point": "the reactants' complex", "molecules": "SiZrH₁₁O₉⁺ + 2 F⁻ + H₂O", "free_energy_at_25_C_kJ_per_mol": {"ωB97M-V": -37.6, "PBE0-D3(BJ)": -29.2, "r²SCAN-D4": -49.3, "LC-ωPBE-D3(BJ)": -31.7, "ωB97M-V in C-PCM": -60.4}, "energy_without_thermal_terms_by_ωB97M-V_kJ_per_mol": -145.7, "centre": "Si6", "centre's_charge": 1.91, "centre's_neighbours": [{"atoms": "Si6–O5", "group": "O(Zr), which leaves", "length_ang": 1.612, "bond_order": 0.8, "charge": -0.97, "hydrogen_bonds_accepted": 0}, {"atoms": "Si6–O7", "group": "OH", "length_ang": 1.656, "bond_order": 0.71, "charge": -0.93, "hydrogen_bonds_accepted": 0, "angle_from_the_leaving_atom": 112}, {"atoms": "Si6–O8", "group": "OH", "length_ang": 1.637, "bond_order": 0.75, "charge": -0.96, "hydrogen_bonds_accepted": 0, "angle_from_the_leaving_atom": 112}, {"atoms": "Si6–O9", "group": "OH", "length_ang": 1.64, "bond_order": 0.75, "charge": -0.96, "hydrogen_bonds_accepted": 0, "angle_from_the_leaving_atom": 111}]}, {"point": "saddle 1", "what": "Between the two ends of its descents, Si6–F10 forms.", "unstable_mode_per_cm": "162i", "that_mode_mostly_changes": ["Si6–F10"], "free_energy_at_25_C_kJ_per_mol": {"ωB97M-V": -5.4, "PBE0-D3(BJ)": 11.0, "r²SCAN-D4": -11.9, "LC-ωPBE-D3(BJ)": 5.1, "ωB97M-V in C-PCM": -29.3}, "energy_without_thermal_terms_by_ωB97M-V_kJ_per_mol": -115.0, "centre": "Si6", "centre's_charge": 1.88, "centre's_neighbours": [{"atoms": "Si6–O5", "group": "O(Zr), which leaves", "length_ang": 1.637, "bond_order": 0.74, "charge": -0.94, "hydrogen_bonds_accepted": 0}, {"atoms": "Si6–O7", "group": "OH", "length_ang": 1.684, "bond_order": 0.67, "charge": -0.91, "hydrogen_bonds_accepted": 1, "angle_from_the_leaving_atom": 113}, {"atoms": "Si6–O8", "group": "OH", "length_ang": 1.66, "bond_order": 0.72, "charge": -0.92, "hydrogen_bonds_accepted": 0, "angle_from_the_leaving_atom": 121}, {"atoms": "Si6–O9", "group": "OH", "length_ang": 1.698, "bond_order": 0.64, "charge": -0.95, "hydrogen_bonds_accepted": 0, "angle_from_the_leaving_atom": 101}, {"atoms": "Si6–F10", "group": "F", "length_ang": 2.092, "bond_order": 0.26, "charge": -0.68, "hydrogen_bonds_accepted": 1, "angle_from_the_leaving_atom": 86}]}, {"point": "intermediate 1", "what": "an adduct", "molecules": "SiZrH₁₁O₉F + F⁻ + H₂O", "free_energy_at_25_C_kJ_per_mol": {"ωB97M-V": -11.6, "PBE0-D3(BJ)": 3.3, "r²SCAN-D4": -19.1, "LC-ωPBE-D3(BJ)": -1.6, "ωB97M-V in C-PCM": -40.1}, "energy_without_thermal_terms_by_ωB97M-V_kJ_per_mol": -124.1, "centre": "Si6", "centre's_charge": 1.89, "centre's_neighbours": [{"atoms": "Si6–O5", "group": "O(Zr), which leaves", "length_ang": 1.658, "bond_order": 0.7, "charge": -0.93, "hydrogen_bonds_accepted": 0}, {"atoms": "Si6–O7", "group": "OH", "length_ang": 1.685, "bond_order": 0.7, "charge": -0.92, "hydrogen_bonds_accepted": 0, "angle_from_the_leaving_atom": 123}, {"atoms": "Si6–O8", "group": "OH", "length_ang": 1.706, "bond_order": 0.64, "charge": -0.9, "hydrogen_bonds_accepted": 1, "angle_from_the_leaving_atom": 115}, {"atoms": "Si6–O9", "group": "OH", "length_ang": 1.768, "bond_order": 0.53, "charge": -0.91, "hydrogen_bonds_accepted": 1, "angle_from_the_leaving_atom": 91}, {"atoms": "Si6–F10", "group": "F", "length_ang": 1.764, "bond_order": 0.46, "charge": -0.67, "hydrogen_bonds_accepted": 0, "angle_from_the_leaving_atom": 91}]}, {"point": "saddle 2", "what": "Between the two ends of its descents, H22 moves from F11 to O5.", "unstable_mode_per_cm": "247i", "that_mode_mostly_changes": ["O5–H22", "F11–H22"], "free_energy_at_25_C_kJ_per_mol": {"ωB97M-V": 8.1, "PBE0-D3(BJ)": 23.9, "r²SCAN-D4": -2.3, "LC-ωPBE-D3(BJ)": 18.9, "ωB97M-V in C-PCM": -16.8}, "energy_without_thermal_terms_by_ωB97M-V_kJ_per_mol": -96.7, "centre": "Si6", "centre's_charge": 1.89, "centre's_neighbours": [{"atoms": "Si6–O5", "group": "OH(Zr), which leaves", "length_ang": 1.674, "bond_order": 0.66, "charge": -0.92, "hydrogen_bonds_accepted": 0}, {"atoms": "Si6–O7", "group": "OH", "length_ang": 1.763, "bond_order": 0.55, "charge": -0.9, "hydrogen_bonds_accepted": 1, "angle_from_the_leaving_atom": 95}, {"atoms": "Si6–O8", "group": "OH", "length_ang": 1.676, "bond_order": 0.72, "charge": -0.92, "hydrogen_bonds_accepted": 0, "angle_from_the_leaving_atom": 120}, {"atoms": "Si6–O9", "group": "OH", "length_ang": 1.697, "bond_order": 0.65, "charge": -0.89, "hydrogen_bonds_accepted": 1, "angle_from_the_leaving_atom": 113}, {"atoms": "Si6–F10", "group": "F", "length_ang": 1.781, "bond_order": 0.45, "charge": -0.64, "hydrogen_bonds_accepted": 1, "angle_from_the_leaving_atom": 91}], "other_changing_bonds": [{"atoms": "Zr2–O5", "length_ang": 2.171, "bond_order": 0.46}, {"atoms": "O5–H22", "length_ang": 1.205, "bond_order": 0.41}, {"atoms": "F11–H22", "length_ang": 1.151, "bond_order": 0.4}]}, {"point": "intermediate 2", "what": "an adduct", "molecules": "SiZrH₁₁O₉F + F⁻ + H₂O", "free_energy_at_25_C_kJ_per_mol": {"ωB97M-V": -13.0, "PBE0-D3(BJ)": 5.0, "r²SCAN-D4": -18.0, "LC-ωPBE-D3(BJ)": -2.9, "ωB97M-V in C-PCM": -38.0}, "energy_without_thermal_terms_by_ωB97M-V_kJ_per_mol": -121.8, "centre": "Si6", "centre's_charge": 1.91, "centre's_neighbours": [{"atoms": "Si6–O5", "group": "OH(Zr), which leaves", "length_ang": 1.816, "bond_order": 0.47, "charge": -0.84, "hydrogen_bonds_accepted": 0}, {"atoms": "Si6–O7", "group": "OH", "length_ang": 1.694, "bond_order": 0.64, "charge": -0.88, "hydrogen_bonds_accepted": 2, "angle_from_the_leaving_atom": 87}, {"atoms": "Si6–O8", "group": "OH", "length_ang": 1.681, "bond_order": 0.7, "charge": -0.93, "hydrogen_bonds_accepted": 0, "angle_from_the_leaving_atom": 88}, {"atoms": "Si6–O9", "group": "OH", "length_ang": 1.659, "bond_order": 0.73, "charge": -0.95, "hydrogen_bonds_accepted": 0, "angle_from_the_leaving_atom": 94}, {"atoms": "Si6–F11", "group": "F", "length_ang": 1.73, "bond_order": 0.48, "charge": -0.66, "hydrogen_bonds_accepted": 0, "angle_from_the_leaving_atom": 176}]}, {"point": "saddle 3", "what": "Between the two ends of its descents, Si6–O5 breaks.", "unstable_mode_per_cm": "158i", "that_mode_mostly_changes": ["O5–Si6"], "free_energy_at_25_C_kJ_per_mol": {"ωB97M-V": -10.8, "PBE0-D3(BJ)": 5.6, "r²SCAN-D4": -17.6, "LC-ωPBE-D3(BJ)": 1.7, "ωB97M-V in C-PCM": -35.5}, "energy_without_thermal_terms_by_ωB97M-V_kJ_per_mol": -111.2, "centre": "Si6", "centre's_charge": 1.93, "centre's_neighbours": [{"atoms": "Si6–O5", "group": "OH(Zr), which leaves", "length_ang": 2.273, "bond_order": 0.23, "charge": -0.85, "hydrogen_bonds_accepted": 0}, {"atoms": "Si6–O7", "group": "OH", "length_ang": 1.635, "bond_order": 0.76, "charge": -0.95, "hydrogen_bonds_accepted": 0, "angle_from_the_leaving_atom": 86}, {"atoms": "Si6–O8", "group": "OH", "length_ang": 1.636, "bond_order": 0.77, "charge": -0.95, "hydrogen_bonds_accepted": 0, "angle_from_the_leaving_atom": 86}, {"atoms": "Si6–O9", "group": "OH", "length_ang": 1.66, "bond_order": 0.71, "charge": -0.93, "hydrogen_bonds_accepted": 0, "angle_from_the_leaving_atom": 81}, {"atoms": "Si6–F10", "group": "F", "length_ang": 1.659, "bond_order": 0.54, "charge": -0.64, "hydrogen_bonds_accepted": 0, "angle_from_the_leaving_atom": 175}]}, {"point": "the products' complex", "molecules": "ZrH₈O₆ + SiH₃O₃F + F⁻ + H₂O", "free_energy_at_25_C_kJ_per_mol": {"ωB97M-V": -29.8, "PBE0-D3(BJ)": -20.3, "r²SCAN-D4": -42.2, "LC-ωPBE-D3(BJ)": -18.5, "ωB97M-V in C-PCM": -57.6}, "energy_without_thermal_terms_by_ωB97M-V_kJ_per_mol": -129.5, "centre": "Si6", "centre's_charge": 1.98, "centre's_neighbours": [{"atoms": "Si6–O5", "group": "OH(Zr), which leaves", "length_ang": 3.531, "bond_order": 0, "charge": -0.85, "hydrogen_bonds_accepted": 1}, {"atoms": "Si6–O7", "group": "OH", "length_ang": 1.624, "bond_order": 0.78, "charge": -0.96, "hydrogen_bonds_accepted": 0}, {"atoms": "Si6–O8", "group": "OH", "length_ang": 1.624, "bond_order": 0.78, "charge": -0.96, "hydrogen_bonds_accepted": 0}, {"atoms": "Si6–O9", "group": "OH", "length_ang": 1.622, "bond_order": 0.78, "charge": -0.97, "hydrogen_bonds_accepted": 0}, {"atoms": "Si6–F10", "group": "F", "length_ang": 1.616, "bond_order": 0.6, "charge": -0.6, "hydrogen_bonds_accepted": 0}]}], "barrier": {"at_25_C_kJ_per_mol": {"ωB97M-V": 45.8, "PBE0-D3(BJ)": 53.0, "r²SCAN-D4": 47.0, "LC-ωPBE-D3(BJ)": 50.6, "ωB97M-V in C-PCM": 43.6}, "range_over_the_methods_kJ_per_mol": 9.4, "that_range_as_percent_of_ωB97M-V's_barrier": 21, "by_ωB97M-V_it_runs": "from the reactants' complex to saddle 2", "its_parts_by_ωB97M-V_kJ_per_mol": {"energy_in_a_vacuum": 65.8, "the_continuum": -16.8, "zero_point_energy": -6.1, "thermal_enthalpy": -2.0, "minus_T_times_entropy": 4.9}, "the_same_rise_by_the_structures'_B3LYP-D4_kJ_per_mol": 70.8}, "rates": [{"celsius": 25, "barrier_by_ωB97M-V_kJ_per_mol": 45.8, "log10_of_the_rate_per_second_with_1_mol_per_L_of_etchant": {"ωB97M-V": 4.8, "PBE0-D3(BJ)": 3.5, "r²SCAN-D4": 4.6, "LC-ωPBE-D3(BJ)": 3.9, "ωB97M-V in C-PCM": 5.2}}, {"celsius": 80, "barrier_by_ωB97M-V_kJ_per_mol": 46.3, "log10_of_the_rate_per_second_with_1_mol_per_L_of_etchant": {"ωB97M-V": 6.0, "PBE0-D3(BJ)": 4.9, "r²SCAN-D4": 5.8, "LC-ωPBE-D3(BJ)": 5.3, "ωB97M-V in C-PCM": 6.3}}], "net_reaction": {"about": "That bond's reaction with the neutral reagent, between separate molecules in the continuum with no explicit water, each at 1 mol/L but for water, which is pure. Against eight measured equilibria, ωB97M-V's net reactions are 28 kJ/mol (109%) too favourable for the four in which HF replaces a borate's OH, and 6 (47%) off on average for the rest. Against the NBS tables (Wagman et al., J. Phys. Chem. Ref. Data 11, Suppl. 2, 1982), ωB97M-V in SMD hydrates a lone HF 14 kJ/mol (43%) too weakly, and a water 4 kJ/mol (16%) too strongly, which by itself makes the side with HF too high.", "smiles": "F + O[Si](O)(O)[O][Zr]([OH])([OH])[OH] >> O[Si](O)(O)F + [OH][Zr]([OH])([OH])[OH]", "free_energy_at_25_C_kJ_per_mol": {"ωB97M-V": -21.4, "PBE0-D3(BJ)": -19.5, "r²SCAN-D4": -25.3, "LC-ωPBE-D3(BJ)": -18.1, "CCSD(T)": -19.3, "ωB97M-V in C-PCM": -19.4}, "energy_without_thermal_terms_by_ωB97M-V_kJ_per_mol": -6.9}, "other_saddles_or_held_points": {"about": "These are the structures' own B3LYP-D4 energies, with no thermal terms, above the reactants' complex. None is on the paths above.", "list": [{"between": ["the reactants' complex", "intermediate 2"], "is_a_saddle": true, "energy_kJ_per_mol": 87.9, "changing_bonds_ang": ["Si–F 2.20"]}]}, "starts_in_the_search": 10551, "series": ["Si(OH)₃ bound to a metal through O, in which what changes is the group that leaves", "Si(OH)₃–OZr(OH)₃ with each etchant"], "structures_ang": {"the separate cluster": ["O 0.551 -0.863 -2.465", "Si 1.093 -1.087 -0.927", "O 0.850 -2.677 -0.603", "O 2.706 -0.822 -0.790", "O 0.374 -0.093 0.111", "Zr -0.959 0.975 1.136", "O -1.797 2.242 -0.129", "O -0.093 1.883 2.666", "O -2.342 -0.222 1.905", "H 0.480 0.044 -2.799", "H -1.749 3.208 -0.177", "H 3.302 -1.321 -1.368", "H -0.033 -3.050 -0.747", "H 0.793 2.274 2.696", "H -3.176 -0.490 1.492"], "the reactants' complex": ["O 0.329 1.195 -2.049", "Zr -0.371 -0.794 -1.446", "O -0.728 -2.677 -0.291", "O -1.998 -0.981 -2.582", "O -1.230 0.143 0.138", "Si -1.313 0.786 1.615", "O -2.844 0.726 2.241", "O -0.400 -0.049 2.687", "O -0.880 2.367 1.589", "F 0.474 -2.347 1.848", "F 0.702 2.957 -0.385", "O 1.523 -0.869 -0.066", "O 2.552 1.484 0.725", "O 0.865 -1.659 -2.778", "H 0.994 1.277 -2.749", "H -0.481 -3.516 -0.710", "H -2.910 -0.755 -2.350", "H -0.279 -2.649 0.637", "H -0.079 -0.951 2.406", "H -3.513 1.287 1.821", "H 1.905 -0.004 0.249", "H 0.477 1.963 -1.365", "H 1.319 -1.400 0.747", "H 2.465 1.576 1.686", "H -0.276 2.639 0.843", "H 1.807 -1.869 -2.804", "H 1.891 2.119 0.343"], "saddle 1": ["O -0.705 -0.281 1.375", "Zr -0.862 -0.911 -0.856", "O 0.078 1.119 -1.168", "O -1.130 -1.174 -2.813", "O 1.029 -1.478 -0.584", "Si 2.368 -1.206 0.317", "O 2.099 -0.163 1.613", "O 3.885 -1.410 -0.324", "O 2.457 -2.639 1.224", "F 2.515 0.609 -0.712", "F -2.381 1.656 1.560", "O -2.659 0.471 -0.630", "O -0.720 3.213 0.313", "O -1.915 -2.496 -0.245", "H 0.214 -0.101 1.672", "H 1.071 1.022 -1.023", "H -0.826 -0.682 -3.588", "H -0.218 1.924 -0.660", "H 4.129 -0.661 -0.889", "H 2.198 0.764 1.345", "H -3.522 0.038 -0.720", "H -1.278 0.503 1.613", "H -2.674 0.995 0.244", "H -1.404 2.716 0.841", "H 1.626 -2.891 1.648", "H -2.164 -2.821 0.631", "H -1.212 3.883 -0.185"], "intermediate 1": ["O -1.325 -0.401 1.160", "Zr -0.776 -0.936 -0.970", "O 0.430 1.044 -0.801", "O -0.323 -0.841 -2.933", "O 0.810 -1.750 -0.114", "Si 2.111 -1.332 0.825", "O 2.834 -2.393 1.917", "O 2.700 0.248 0.562", "O 1.051 -0.731 2.106", "F 3.235 -1.908 -0.405", "F -2.770 1.742 0.948", "O -2.469 0.558 -1.235", "O -0.713 3.181 0.339", "O -2.016 -2.499 -1.061", "H -1.823 0.452 1.286", "H 1.289 0.931 -0.325", "H 0.273 -0.201 -3.345", "H 0.006 1.860 -0.412", "H 3.425 0.268 -0.080", "H 3.553 -2.900 1.514", "H -2.686 1.111 -0.406", "H -0.462 -0.397 1.682", "H -2.403 1.169 -1.985", "H -1.561 2.726 0.610", "H 1.494 -0.265 2.827", "H -2.910 -2.604 -1.412", "H -0.976 3.868 -0.291"], "saddle 2": ["O 1.266 0.680 -2.654", "Zr 0.550 -0.802 -1.489", "O -0.101 -2.344 0.176", "O -1.357 -0.870 -2.107", "O 0.074 0.667 0.037", "Si -0.213 0.654 1.686", "O 1.382 0.028 2.101", "O 0.085 2.033 2.593", "O -0.885 -0.804 2.234", "F -1.872 1.248 1.433", "F -0.386 2.640 -1.164", "O 2.414 -0.826 -0.116", "O -2.861 1.398 -1.146", "O 1.358 -2.372 -2.412", "H 0.894 1.568 -2.518", "H -0.428 -1.936 1.021", "H -1.976 -0.159 -1.837", "H 0.597 -2.967 0.435", "H -0.660 2.651 2.615", "H 1.961 0.700 2.485", "H 2.882 -1.668 -0.012", "H -0.171 1.692 -0.547", "H 2.125 -0.527 0.809", "H -2.689 1.239 -0.195", "H -1.853 -0.804 2.192", "H 1.973 -3.096 -2.240", "H -2.108 1.979 -1.382"], "intermediate 2": ["O 1.069 1.873 -0.806", "Zr -0.511 1.643 0.799", "O -1.495 0.478 -0.906", "O -2.023 0.869 1.885", "O 0.510 -0.352 0.990", "Si 0.200 -2.131 0.793", "O -1.437 -1.732 0.612", "O 0.888 -2.360 2.309", "O 1.145 -2.261 -0.565", "F 2.017 -0.142 -1.877", "F -0.195 -3.812 0.696", "O 0.725 2.318 2.237", "O -0.223 -0.098 -3.186", "O -1.292 3.387 0.276", "H 1.516 1.050 -1.230", "H -1.036 0.327 -1.781", "H -2.161 -0.091 1.806", "H -1.662 -0.422 -0.529", "H 0.928 -3.291 2.567", "H -2.001 -2.504 0.465", "H 1.418 -0.203 1.292", "H 1.752 2.544 -0.662", "H 1.283 1.779 2.815", "H -0.199 0.619 -3.837", "H 1.483 -1.425 -0.972", "H -1.391 4.068 -0.400", "H 0.693 -0.131 -2.791"], "saddle 3": ["O -1.031 -2.128 2.133", "Zr -1.079 -1.265 0.316", "O -1.963 0.603 1.377", "O -1.335 0.131 -1.477", "O 0.724 -0.163 0.433", "Si 2.834 -0.206 -0.412", "O 2.401 -1.609 -1.131", "O 2.452 1.220 -1.118", "O 3.211 -0.225 1.205", "F 4.417 -0.222 -0.906", "F 0.083 2.181 -1.556", "O -0.025 -2.645 -0.762", "O -0.848 2.906 0.731", "O -2.943 -1.822 -0.196", "H -0.430 -1.933 2.865", "H -1.579 1.507 1.160", "H -0.774 0.979 -1.549", "H -2.000 0.545 2.344", "H 1.511 1.526 -1.227", "H 1.487 -1.980 -0.996", "H -0.359 -3.017 -1.591", "H 0.614 0.736 0.775", "H -2.224 0.335 -1.800", "H -0.481 2.709 -0.179", "H 2.422 -0.295 1.763", "H -3.618 -1.511 -0.813", "H -1.468 3.641 0.613"], "the products' complex": ["O -1.370 -2.467 2.083", "Zr -1.098 -1.257 0.495", "O -2.351 0.530 1.337", "O -0.853 0.158 -1.307", "O 0.373 -0.081 1.352", "Si 2.954 -0.162 -1.057", "O 2.118 -1.284 -1.882", "O 2.690 1.348 -1.594", "O 2.814 -0.334 0.549", "F 4.516 -0.412 -1.388", "F 0.384 2.345 -1.163", "O 0.188 -2.467 -0.568", "O -0.693 2.621 1.176", "O -2.869 -1.700 -0.379", "H -0.780 -2.514 2.847", "H -3.217 0.670 0.924", "H -0.376 1.051 -1.277", "H -1.869 1.402 1.296", "H 1.789 1.767 -1.428", "H 1.385 -1.774 -1.391", "H 0.467 -3.319 -0.203", "H 0.259 0.862 1.554", "H -1.589 0.241 -1.930", "H -0.273 2.635 0.270", "H 1.868 -0.250 0.916", "H -3.613 -1.153 -0.661", "H -0.852 3.542 1.429"]}, "run_times": ["search by a learned potential (OrbMol-v2) plus a model of solvation (27 atoms): 803 s on 32 vCPUs (AMD EPYC).", "convergence of saddles, with the descents to their ends, by B3LYP-D4 in C-PCM water, in PySCF, 4 runs (27 atoms): 700 to 924 s each on 16 vCPUs (AMD EPYC).", "relaxation of the lowest candidates by B3LYP-D4 in C-PCM water, in PySCF, 4 runs (27 atoms): 533 to 728 s each on 16 vCPUs (AMD EPYC).", "search by a learned potential (OrbMol-v2) plus a model of solvation, 5 runs (12 to 27 atoms): 138 to 1,300 s each on 16 vCPUs (AMD EPYC, Intel Xeon).", "vibrations by B3LYP-D4 in C-PCM water, in PySCF, 7 runs (27 atoms): 639 to 994 s each on 32 vCPUs (AMD EPYC, Intel Xeon).", "def2-TZVPD single points in PySCF, in four functionals in SMD water, and in ωB97M-V also in C-PCM and a vacuum, 8 runs (27 atoms): 571 to 968 s each on 8 vCPUs (AMD EPYC, Intel Xeon).", "relaxation of the lowest candidates by B3LYP-D4 in C-PCM water, in PySCF (15 atoms): 377 s on 8 vCPUs (Intel Xeon).", "vibrations by B3LYP-D4 in C-PCM water, in PySCF (15 atoms): 196 s on 16 vCPUs (AMD EPYC).", "relaxation of the lowest candidates by B3LYP-D4 in C-PCM water, in PySCF, 7 runs (2 to 12 atoms): 12 to 136 s each on 4 vCPUs (AMD EPYC, Intel Xeon).", "vibrations by B3LYP-D4 in C-PCM water, in PySCF, 6 runs (2 to 12 atoms): 7 to 189 s each on 4 vCPUs (AMD EPYC, Intel Xeon).", "def2-TZVPD single points in PySCF, in four functionals in SMD water, and in ωB97M-V also in C-PCM and a vacuum, 6 runs (2 to 15 atoms): 11 to 393 s each on 4 vCPUs (AMD EPYC, Intel Xeon).", "search by a learned potential (OrbMol-v2) plus a model of solvation, 3 runs (2 to 9 atoms): 11 to 228 s each on 4 vCPUs (AMD EPYC)."]}